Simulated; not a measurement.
{"series": "Ions by the loss of OH from M(NMe2)(OH), in the gas", "what_changes": "the central atom, M", "about": "These values are gathered from the members' own records, and the series may have further members that aren't given here. A pair of members is compared in the methods that have both. The methods disagree on it if two put it in opposite orders, each by more than any stated margin, and it's otherwise too close to tell if one is within that margin. Signs are counted likewise. A percentage is null where the mean size is within the margin. Agreement between methods doesn't show that they're right.", "quantities": [{"quantity": "the threshold at 0 K of dissociative attachment, with the electron on what is lost, in eV", "methods_and_checks": ["A threshold is the least energy that an electron has to bring for the parts at rest, with no barrier or resonance calculated, and a negative one means that the step gives out energy. Single points in PySCF, in a triple-zeta basis with diffuse functions (quadruple zeta for CCSD(T)), on ωB97X-D3(BJ) structures, with a shared spin–orbit shift and, unless the value is vertical, zero-point energy. A member may never have been made. Each ion has the lowest form that any start reached. Other isomers weren't searched for, and may lie lower. Thresholds of attachment aren't checked against measurements."], "members": [{"member": "e⁻ + Mg(NMe2)(OH) → Mg(NMe2) + OH⁻", "ωB97M-V": 3.01, "PBE0-D3(BJ)": 2.83, "r²SCAN-D4": 2.84, "B2GP-PLYP-D3(BJ)": 2.89, "CCSD(T)": 2.97}, {"member": "e⁻ + Ti(NMe2)(OH) → Ti(NMe2) + OH⁻", "note": "The doublet of Ti(NMe2) lies too close to its quartet to be sure of its spin.", "ωB97M-V": 3.52, "PBE0-D3(BJ)": 3.51, "r²SCAN-D4": 3.59, "B2GP-PLYP-D3(BJ)": 3.57, "CCSD(T)": 3.67}, {"member": "e⁻ + Zr(NMe2)(OH) → Zr(NMe2) + OH⁻", "note": "The methods disagree on the spin of Zr(NMe2)(OH): the triplet is lower in PBE0-D3(BJ) and r²SCAN-D4, by up to 0.05 eV. The relaxed Zr(NMe2)(OH) is taken as the singlet in every method. The methods disagree on the spin of Zr(NMe2): the quartet is lower in r²SCAN-D4, by up to 0.06 eV. The relaxed Zr(NMe2) is taken as the doublet in every method. Its own record has more doubts.", "ωB97M-V": 3.73, "PBE0-D3(BJ)": 3.87, "r²SCAN-D4": 3.89, "B2GP-PLYP-D3(BJ)": 3.71, "CCSD(T)": 3.62}, {"member": "e⁻ + Hf(NMe2)(OH) → Hf(NMe2) + OH⁻", "ωB97M-V": 3.91, "PBE0-D3(BJ)": 3.9, "r²SCAN-D4": 3.8, "B2GP-PLYP-D3(BJ)": 3.95, "CCSD(T)": 3.92}, {"member": "e⁻ + Si(NMe2)(OH) → Si(NMe2) + OH⁻", "ωB97M-V": 3.5, "PBE0-D3(BJ)": 3.37, "r²SCAN-D4": 3.35, "B2GP-PLYP-D3(BJ)": 3.36, "CCSD(T)": 3.36}, {"member": "e⁻ + Se(NMe2)(OH) → Se(NMe2) + OH⁻", "ωB97M-V": 0.87, "PBE0-D3(BJ)": 0.91, "r²SCAN-D4": 0.85, "B2GP-PLYP-D3(BJ)": 0.78, "CCSD(T)": 0.86}, {"member": "e⁻ + Te(NMe2)(OH) → Te(NMe2) + OH⁻", "ωB97M-V": 1.01, "PBE0-D3(BJ)": 1.03, "r²SCAN-D4": 0.98, "B2GP-PLYP-D3(BJ)": 0.93, "CCSD(T)": 1.02}], "agreement": {"margin": 0.05, "all methods": {"on_each_member's_sign": {"agree": 7, "disagree": 0}, "on_each_pair's_order": {"agree": 18, "disagree": 1, "too_close_to_tell": 2}}, "PBE0-D3(BJ) against ωB97M-V": {"on_each_member's_sign": {"agree": 7, "disagree": 0}, "on_each_pair's_order": {"agree": 19, "disagree": 0, "too_close_to_tell": 2}, "mean_difference": -0.0186, "mean_absolute_difference_as_percent_of_the_mean_size": 2.7, "mean_absolute_difference_in_changes_between_members_as_percent_of_their_mean_size": 8.8}, "r²SCAN-D4 against ωB97M-V": {"on_each_member's_sign": {"agree": 7, "disagree": 0}, "on_each_pair's_order": {"agree": 19, "disagree": 1, "too_close_to_tell": 1}, "mean_difference": -0.0357, "mean_absolute_difference_as_percent_of_the_mean_size": 3.6, "mean_absolute_difference_in_changes_between_members_as_percent_of_their_mean_size": 10.1}, "B2GP-PLYP-D3(BJ) against ωB97M-V": {"on_each_member's_sign": {"agree": 7, "disagree": 0}, "on_each_pair's_order": {"agree": 20, "disagree": 0, "too_close_to_tell": 1}, "mean_difference": -0.0514, "mean_absolute_difference_as_percent_of_the_mean_size": 2.8, "mean_absolute_difference_in_changes_between_members_as_percent_of_their_mean_size": 6.4}, "CCSD(T) against ωB97M-V": {"on_each_member's_sign": {"agree": 7, "disagree": 0}, "on_each_pair's_order": {"agree": 19, "disagree": 0, "too_close_to_tell": 2}, "mean_difference": -0.0186, "mean_absolute_difference_as_percent_of_the_mean_size": 2.4, "mean_absolute_difference_in_changes_between_members_as_percent_of_their_mean_size": 7.7}}}, {"quantity": "the threshold at 0 K of dissociative ionisation, in eV", "methods_and_checks": ["A threshold is the least energy that an electron has to bring for the parts at rest, with no barrier or resonance calculated, and a negative one means that the step gives out energy. Single points in PySCF, in a triple-zeta basis with diffuse functions (quadruple zeta for CCSD(T)), on ωB97X-D3(BJ) structures, with a shared spin–orbit shift and, unless the value is vertical, zero-point energy. A member may never have been made. Each ion has the lowest form that any start reached. Other isomers weren't searched for, and may lie lower. The check that follows covers only the members that are marked as within it. On 16 measured thresholds of dissociative ionisation (of halomethanes, three hydrides and three carbonyls), ωB97M-V is off by a mean of 0.25 eV (2.1%), which passes the limit of 3% that was set beforehand, as do its trends."], "members": [{"member": "e⁻ + Mg(NMe2)(OH) → Mg(NMe2)⁺ + OH + 2 e⁻", "note": "In ωB97M-V the form found of Mg(NMe2)⁺ lies 0.06 eV above Mg and NMe2⁺ (rearranged), so it's at best metastable, and a loose complex of those would be lower. The singlet of Mg(NMe2)⁺ lies too close to its triplet to be sure of its spin.", "ωB97M-V": 11.56, "PBE0-D3(BJ)": 11.18, "r²SCAN-D4": 11.18, "B2GP-PLYP-D3(BJ)": 11.49, "CCSD(T)": 11.74}, {"member": "e⁻ + Ti(NMe2)(OH) → Ti(NMe2)⁺ + OH + 2 e⁻", "note": "In B2GP-PLYP-D3(BJ), Ti(NMe2)⁺ slid away from the electronic state that it started in.", "ωB97M-V": 11.03, "PBE0-D3(BJ)": 10.99, "r²SCAN-D4": 11.06, "B2GP-PLYP-D3(BJ)": 11.2, "CCSD(T)": 11.36}, {"member": "e⁻ + Zr(NMe2)(OH) → Zr(NMe2)⁺ (rearranged) + OH + 2 e⁻", "note": "Zr(NMe2)⁺ has 1 new Zr–C contact at a bonding distance (2.59 Å) and 1 new Zr–H contact at a bonding distance (2.32 Å). So this value isn't comparable with an intact ion's. The methods disagree on the spin of Zr(NMe2)(OH): the triplet is lower in PBE0-D3(BJ) and r²SCAN-D4, by up to 0.05 eV. The relaxed Zr(NMe2)(OH) is taken as the singlet in every method. In ωB97M-V, Zr(NMe2)(OH) is a mixture of spins (⟨S²⟩ is 0.56, against 0.00 for a pure singlet), and no energy is corrected for that.", "ωB97M-V": 11.17, "PBE0-D3(BJ)": 10.94, "r²SCAN-D4": 10.98, "B2GP-PLYP-D3(BJ)": 11.1, "CCSD(T)": 11.28}, {"member": "e⁻ + Hf(NMe2)(OH) → Hf(NMe2)⁺ + OH + 2 e⁻", "note": "In the reference determinant of CCSD(T), Hf(NMe2)⁺ is a mixture of spins (⟨S²⟩ is 0.42, against 0.00 for a pure singlet), which makes CCSD(T) less sure.", "ωB97M-V": 11.51, "PBE0-D3(BJ)": 11.38, "r²SCAN-D4": 11.29, "B2GP-PLYP-D3(BJ)": 11.49, "CCSD(T)": 11.63}, {"member": "e⁻ + Si(NMe2)(OH) → Si(NMe2)⁺ + OH + 2 e⁻", "ωB97M-V": 11.44, "PBE0-D3(BJ)": 11.48, "r²SCAN-D4": 11.55, "B2GP-PLYP-D3(BJ)": 11.44, "CCSD(T)": 11.54}, {"member": "e⁻ + Se(NMe2)(OH) → Se(NMe2)⁺ + OH + 2 e⁻", "ωB97M-V": 10.33, "PBE0-D3(BJ)": 10.29, "r²SCAN-D4": 10.23, "B2GP-PLYP-D3(BJ)": 10.16, "CCSD(T)": 10.23}, {"member": "e⁻ + Te(NMe2)(OH) → Te(NMe2)⁺ + OH + 2 e⁻", "note": "In ωB97M-V, Te(NMe2)⁺ is a mixture of spins (⟨S²⟩ is 0.24, against 0.00 for a pure singlet), and no energy is corrected for that.", "ωB97M-V": 10.23, "PBE0-D3(BJ)": 10.1, "r²SCAN-D4": 10.04, "B2GP-PLYP-D3(BJ)": 10.08, "CCSD(T)": 10.14}], "agreement": {"margin": 0.05, "all methods": {"on_each_member's_sign": {"agree": 7, "disagree": 0}, "on_each_pair's_order": {"agree": 17, "disagree": 4}}, "PBE0-D3(BJ) against ωB97M-V": {"on_each_member's_sign": {"agree": 7, "disagree": 0}, "on_each_pair's_order": {"agree": 17, "disagree": 2, "too_close_to_tell": 2}, "mean_difference": -0.13, "mean_absolute_difference_as_percent_of_the_mean_size": 1.3, "mean_absolute_difference_in_changes_between_members_as_percent_of_their_mean_size": 25.6}, "r²SCAN-D4 against ωB97M-V": {"on_each_member's_sign": {"agree": 7, "disagree": 0}, "on_each_pair's_order": {"agree": 17, "disagree": 3, "too_close_to_tell": 1}, "mean_difference": -0.134, "mean_absolute_difference_as_percent_of_the_mean_size": 1.6, "mean_absolute_difference_in_changes_between_members_as_percent_of_their_mean_size": 30.5}, "B2GP-PLYP-D3(BJ) against ωB97M-V": {"on_each_member's_sign": {"agree": 7, "disagree": 0}, "on_each_pair's_order": {"agree": 17, "disagree": 1, "too_close_to_tell": 3}, "mean_difference": -0.0443, "mean_absolute_difference_as_percent_of_the_mean_size": 0.8, "mean_absolute_difference_in_changes_between_members_as_percent_of_their_mean_size": 20.3}, "CCSD(T) against ωB97M-V": {"on_each_member's_sign": {"agree": 7, "disagree": 0}, "on_each_pair's_order": {"agree": 19, "disagree": 1, "too_close_to_tell": 1}, "mean_difference": 0.0929, "mean_absolute_difference_as_percent_of_the_mean_size": 1.3, "mean_absolute_difference_in_changes_between_members_as_percent_of_their_mean_size": 27.4}}}, {"quantity": "the threshold at 0 K of dissociative attachment, with the electron on what remains, in eV", "methods_and_checks": ["A threshold is the least energy that an electron has to bring for the parts at rest, with no barrier or resonance calculated, and a negative one means that the step gives out energy. Single points in PySCF, in a triple-zeta basis with diffuse functions (quadruple zeta for CCSD(T)), on ωB97X-D3(BJ) structures, with a shared spin–orbit shift and, unless the value is vertical, zero-point energy. A member may never have been made. Each ion has the lowest form that any start reached. Other isomers weren't searched for, and may lie lower. Thresholds of attachment aren't checked against measurements."], "members": [{"member": "e⁻ + Mg(NMe2)(OH) → Mg(NMe2)⁻ + OH", "ωB97M-V": 3.49, "PBE0-D3(BJ)": 3.27, "r²SCAN-D4": 3.38, "B2GP-PLYP-D3(BJ)": 3.55, "CCSD(T)": 3.54}, {"member": "e⁻ + Ti(NMe2)(OH) → Ti(NMe2)⁻ + OH", "ωB97M-V": 4.45, "PBE0-D3(BJ)": 4.53, "r²SCAN-D4": 4.72, "B2GP-PLYP-D3(BJ)": 4.63, "CCSD(T)": 4.58}, {"member": "e⁻ + Zr(NMe2)(OH) → Zr(NMe2)⁻ + OH", "note": "The methods disagree on the spin of Zr(NMe2)(OH): the triplet is lower in PBE0-D3(BJ) and r²SCAN-D4, by up to 0.05 eV. The relaxed Zr(NMe2)(OH) is taken as the singlet in every method. In ωB97M-V, Zr(NMe2)(OH) is a mixture of spins (⟨S²⟩ is 0.56, against 0.00 for a pure singlet), and no energy is corrected for that. Its own record has more doubts.", "ωB97M-V": 5.01, "PBE0-D3(BJ)": 4.88, "r²SCAN-D4": 4.91, "B2GP-PLYP-D3(BJ)": 5.11, "CCSD(T)": 4.99}, {"member": "e⁻ + Si(NMe2)(OH) → Si(NMe2)⁻ + OH", "note": "The singlet of Si(NMe2)⁻ lies too close to its triplet to be sure of its spin.", "ωB97M-V": 5.15, "PBE0-D3(BJ)": 4.71, "r²SCAN-D4": 4.67, "B2GP-PLYP-D3(BJ)": 5.03, "CCSD(T)": 5.0}, {"member": "e⁻ + Se(NMe2)(OH) → Se(NMe2)⁻ + OH", "ωB97M-V": 1.17, "PBE0-D3(BJ)": 1.18, "r²SCAN-D4": 1.13, "B2GP-PLYP-D3(BJ)": 1.16, "CCSD(T)": 1.15}, {"member": "e⁻ + Te(NMe2)(OH) → Te(NMe2)⁻ + OH", "ωB97M-V": 1.1, "PBE0-D3(BJ)": 1.08, "r²SCAN-D4": 1.07, "B2GP-PLYP-D3(BJ)": 1.13, "CCSD(T)": 1.12}], "agreement": {"margin": 0.05, "all methods": {"on_each_member's_sign": {"agree": 6, "disagree": 0}, "on_each_pair's_order": {"agree": 12, "disagree": 1, "too_close_to_tell": 2}}, "PBE0-D3(BJ) against ωB97M-V": {"on_each_member's_sign": {"agree": 6, "disagree": 0}, "on_each_pair's_order": {"agree": 14, "disagree": 1}, "mean_difference": -0.12, "mean_absolute_difference_as_percent_of_the_mean_size": 4.4, "mean_absolute_difference_in_changes_between_members_as_percent_of_their_mean_size": 10.4}, "r²SCAN-D4 against ωB97M-V": {"on_each_member's_sign": {"agree": 6, "disagree": 0}, "on_each_pair's_order": {"agree": 13, "disagree": 1, "too_close_to_tell": 1}, "mean_difference": -0.0817, "mean_absolute_difference_as_percent_of_the_mean_size": 5.1, "mean_absolute_difference_in_changes_between_members_as_percent_of_their_mean_size": 12.4}, "B2GP-PLYP-D3(BJ) against ωB97M-V": {"on_each_member's_sign": {"agree": 6, "disagree": 0}, "on_each_pair's_order": {"agree": 13, "disagree": 1, "too_close_to_tell": 1}, "mean_difference": 0.04, "mean_absolute_difference_as_percent_of_the_mean_size": 2.5, "mean_absolute_difference_in_changes_between_members_as_percent_of_their_mean_size": 5.7}, "CCSD(T) against ωB97M-V": {"on_each_member's_sign": {"agree": 6, "disagree": 0}, "on_each_pair's_order": {"agree": 13, "disagree": 0, "too_close_to_tell": 2}, "mean_difference": 0.00167, "mean_absolute_difference_as_percent_of_the_mean_size": 1.9, "mean_absolute_difference_in_changes_between_members_as_percent_of_their_mean_size": 5.0}}}]}